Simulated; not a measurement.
{"series": "A free film of antipolar orthorhombic (Pbca) Hf0.5Zr0.5O2 with (210) faces, 8 layers of cations thick, at its crystal's own lattice, with n × (H2O taken up) on each face of the cell", "what_changes": "the number n", "about": "These values are gathered from the members' own records, and the series may have further members that aren't given here. A pair of members is compared in the methods that have both. The methods disagree on it if two put it in opposite orders, each by more than any stated margin, and it's otherwise too close to tell if one is within that margin. Signs are counted likewise. A percentage is null where the mean size is within the margin. Agreement between methods doesn't show that they're right.", "quantities": [{"quantity": "the mean surface energy of its two faces, against free H2O at 0 K, in J/m²", "methods_and_checks": ["Single points, in VASP unless another code is named, on r²SCAN+rVV10 structures that the learned potential PET-MAD searched, at 0 K with static nuclei. One-shot HSE06 is HSE06's energy and levels on r²SCAN+rVV10's orbitals, without self-consistency. r²SCAN+rVV10's adsorption energies of water, with no vibrations, against 10 heats measured on oxides' powders: 39% off on average (our mark is 25%), and 10 are too large in size; the changes between them are 59% off (mark 50%), and 26 of 33 go the right way. This missed our marks. r²SCAN+rVV10's adsorption energies of water and ammonia, with no vibrations, against 6 from thermal desorption off single faces of TiO2 and MgO: 24% off on average (our mark is 25%), and 5 are too large in size; the changes between them are 40% off (mark 50%), and 6 of 6 go the right way. This met our marks. r²SCAN+rVV10's surface energies with water, against 7 measured on powders: 62% off on average (our mark is 25%), and 0 are too large in size; the changes between them are 92% off (mark 50%), and 13 of 17 go the right way. This missed our marks. A search with twice the effort, from another seed, found a lower form, by over 0.02 J/m², in 3 of 34 films with an ending or moved ions that keep their phase. The largest gain was 0.09 J/m², or 8% of their mean surface energy. The records give the forms so found, but a film with no such start may have missed as much."], "members": [{"member": "n = 3", "r²SCAN+rVV10": 0.656, "r²SCAN": 0.492, "PBEsol": 0.456, "LDA": 0.449, "one-shot HSE06": 0.448}, {"member": "n = 6", "r²SCAN+rVV10": -0.287, "r²SCAN": -0.338, "PBEsol": -0.395, "LDA": -0.707, "one-shot HSE06": -0.227}], "agreement": {"margin": 0.02, "all methods": {"on_each_member's_sign": {"agree": 2, "disagree": 0}, "on_each_pair's_order": {"agree": 1, "disagree": 0}}, "r²SCAN against r²SCAN+rVV10": {"on_each_member's_sign": {"agree": 2, "disagree": 0}, "on_each_pair's_order": {"agree": 1, "disagree": 0}, "mean_difference": -0.108, "mean_absolute_difference_as_percent_of_the_mean_size": 22.8, "mean_absolute_difference_in_changes_between_members_as_percent_of_their_mean_size": 12.0}, "PBEsol against r²SCAN+rVV10": {"on_each_member's_sign": {"agree": 2, "disagree": 0}, "on_each_pair's_order": {"agree": 1, "disagree": 0}, "mean_difference": -0.154, "mean_absolute_difference_as_percent_of_the_mean_size": 32.7, "mean_absolute_difference_in_changes_between_members_as_percent_of_their_mean_size": 9.8}, "LDA against r²SCAN+rVV10": {"on_each_member's_sign": {"agree": 2, "disagree": 0}, "on_each_pair's_order": {"agree": 1, "disagree": 0}, "mean_difference": -0.314, "mean_absolute_difference_as_percent_of_the_mean_size": 66.5, "mean_absolute_difference_in_changes_between_members_as_percent_of_their_mean_size": 22.6}, "one-shot HSE06 against r²SCAN+rVV10": {"on_each_member's_sign": {"agree": 2, "disagree": 0}, "on_each_pair's_order": {"agree": 1, "disagree": 0}, "mean_difference": -0.074, "mean_absolute_difference_as_percent_of_the_mean_size": 28.4, "mean_absolute_difference_in_changes_between_members_as_percent_of_their_mean_size": 28.4}}}, {"quantity": "the film's energy over the compound's usual crystal, against free H2O at 0 K, in meV per cation", "methods_and_checks": ["Single points, in VASP unless another code is named, on r²SCAN+rVV10 structures that the learned potential PET-MAD searched, at 0 K with static nuclei. One-shot HSE06 is HSE06's energy and levels on r²SCAN+rVV10's orbitals, without self-consistency. r²SCAN+rVV10's adsorption energies of water, with no vibrations, against 10 heats measured on oxides' powders: 39% off on average (our mark is 25%), and 10 are too large in size; the changes between them are 59% off (mark 50%), and 26 of 33 go the right way. This missed our marks. r²SCAN+rVV10's adsorption energies of water and ammonia, with no vibrations, against 6 from thermal desorption off single faces of TiO2 and MgO: 24% off on average (our mark is 25%), and 5 are too large in size; the changes between them are 40% off (mark 50%), and 6 of 6 go the right way. This met our marks. r²SCAN+rVV10's surface energies with water, against 7 measured on powders: 62% off on average (our mark is 25%), and 0 are too large in size; the changes between them are 92% off (mark 50%), and 13 of 17 go the right way. This missed our marks. A search with twice the effort, from another seed, found a lower form, by over 0.02 J/m², in 3 of 34 films with an ending or moved ions that keep their phase. The largest gain was 0.09 J/m², or 8% of their mean surface energy. The records give the forms so found, but a film with no such start may have missed as much."], "members": [{"member": "n = 3", "r²SCAN+rVV10": 209.9, "r²SCAN": 182.1, "PBEsol": 171.7, "LDA": 155.9, "one-shot HSE06": 183.5}, {"member": "n = 6", "r²SCAN+rVV10": -60.3, "r²SCAN": -55.4, "PBEsol": -71.9, "LDA": -175.2, "one-shot HSE06": -10.0}], "agreement": {"margin": 3.0, "all methods": {"on_each_member's_sign": {"agree": 2, "disagree": 0}, "on_each_pair's_order": {"agree": 1, "disagree": 0}}, "r²SCAN against r²SCAN+rVV10": {"on_each_member's_sign": {"agree": 2, "disagree": 0}, "on_each_pair's_order": {"agree": 1, "disagree": 0}, "mean_difference": -11.5, "mean_absolute_difference_as_percent_of_the_mean_size": 12.1, "mean_absolute_difference_in_changes_between_members_as_percent_of_their_mean_size": 12.1}, "PBEsol against r²SCAN+rVV10": {"on_each_member's_sign": {"agree": 2, "disagree": 0}, "on_each_pair's_order": {"agree": 1, "disagree": 0}, "mean_difference": -24.9, "mean_absolute_difference_as_percent_of_the_mean_size": 18.4, "mean_absolute_difference_in_changes_between_members_as_percent_of_their_mean_size": 9.8}, "LDA against r²SCAN+rVV10": {"on_each_member's_sign": {"agree": 2, "disagree": 0}, "on_each_pair's_order": {"agree": 1, "disagree": 0}, "mean_difference": -84.4, "mean_absolute_difference_as_percent_of_the_mean_size": 62.5, "mean_absolute_difference_in_changes_between_members_as_percent_of_their_mean_size": 22.5}, "one-shot HSE06 against r²SCAN+rVV10": {"on_each_member's_sign": {"agree": 2, "disagree": 0}, "on_each_pair's_order": {"agree": 1, "disagree": 0}, "mean_difference": 11.9, "mean_absolute_difference_as_percent_of_the_mean_size": 28.4, "mean_absolute_difference_in_changes_between_members_as_percent_of_their_mean_size": 28.4}}}, {"quantity": "the film's gap, in eV", "methods_and_checks": ["Single points, in VASP unless another code is named, on r²SCAN+rVV10 structures that the learned potential PET-MAD searched, at 0 K with static nuclei. One-shot HSE06 is HSE06's energy and levels on r²SCAN+rVV10's orbitals, without self-consistency. The crystals' ionisation energies in HSE06, one-shot or self-consistent, against 9 from photoemission on oxides and GaN: 7% off on average (our mark is 10%), and 3 are too large in size; the changes between them are 71% off (mark 50%), and 24 of 27 go the right way. This missed our marks. A search with twice the effort, from another seed, found a lower form, by over 0.02 J/m², in 3 of 34 films with an ending or moved ions that keep their phase. The largest gain was 0.09 J/m², or 8% of their mean surface energy. The records give the forms so found, but a film with no such start may have missed as much. With hydrogen on the faces, the levels depend on which of several nearly tied arrangements is lowest. In 33 of our first 94 watered films with several forms, those within 0.1 eV of each other differed by over 0.5 eV in the vacuum's step, and by up to 1.9 eV, or 30% of an ionisation energy. One-shot gaps are wider than self-consistent ones by 10% in TiO2, 32% in CeO2, and within 5% of them in our other compounds that had both."], "members": [{"member": "n = 3", "r²SCAN+rVV10": 4.07, "one-shot HSE06": 5.32}, {"member": "n = 6", "r²SCAN+rVV10": 4.57, "one-shot HSE06": 5.81}], "agreement": {"margin": 0.05, "one-shot HSE06 against r²SCAN+rVV10": {"on_each_member's_sign": {"agree": 2, "disagree": 0}, "on_each_pair's_order": {"agree": 1, "disagree": 0}, "mean_difference": 1.24, "mean_absolute_difference_as_percent_of_the_mean_size": 28.8, "mean_absolute_difference_in_changes_between_members_as_percent_of_their_mean_size": 2.0}}}, {"quantity": "the crystal's ionisation energy through the film's faces, as their mean, in eV", "methods_and_checks": ["Single points, in VASP unless another code is named, on r²SCAN+rVV10 structures that the learned potential PET-MAD searched, at 0 K with static nuclei. One-shot HSE06 is HSE06's energy and levels on r²SCAN+rVV10's orbitals, without self-consistency. The crystals' ionisation energies in HSE06, one-shot or self-consistent, against 9 from photoemission on oxides and GaN: 7% off on average (our mark is 10%), and 3 are too large in size; the changes between them are 71% off (mark 50%), and 24 of 27 go the right way. This missed our marks. A search with twice the effort, from another seed, found a lower form, by over 0.02 J/m², in 3 of 34 films with an ending or moved ions that keep their phase. The largest gain was 0.09 J/m², or 8% of their mean surface energy. The records give the forms so found, but a film with no such start may have missed as much. With hydrogen on the faces, the levels depend on which of several nearly tied arrangements is lowest. In 33 of our first 94 watered films with several forms, those within 0.1 eV of each other differed by over 0.5 eV in the vacuum's step, and by up to 1.9 eV, or 30% of an ionisation energy. One-shot gaps are wider than self-consistent ones by 10% in TiO2, 32% in CeO2, and within 5% of them in our other compounds that had both."], "members": [{"member": "n = 3", "r²SCAN+rVV10": 6.67, "one-shot HSE06": 7.42}, {"member": "n = 6", "r²SCAN+rVV10": 6.39, "one-shot HSE06": 7.15}], "agreement": {"margin": 0.05, "one-shot HSE06 against r²SCAN+rVV10": {"on_each_member's_sign": {"agree": 2, "disagree": 0}, "on_each_pair's_order": {"agree": 1, "disagree": 0}, "mean_difference": 0.755, "mean_absolute_difference_as_percent_of_the_mean_size": 11.6, "mean_absolute_difference_in_changes_between_members_as_percent_of_their_mean_size": 3.6}}}, {"quantity": "the energy of the change from the bare film, against free H2O at 0 K, in eV for each (H2O taken up)", "methods_and_checks": ["Single points, in VASP unless another code is named, on r²SCAN+rVV10 structures that the learned potential PET-MAD searched, at 0 K with static nuclei. One-shot HSE06 is HSE06's energy and levels on r²SCAN+rVV10's orbitals, without self-consistency. r²SCAN+rVV10's adsorption energies of water, with no vibrations, against 10 heats measured on oxides' powders: 39% off on average (our mark is 25%), and 10 are too large in size; the changes between them are 59% off (mark 50%), and 26 of 33 go the right way. This missed our marks. r²SCAN+rVV10's adsorption energies of water and ammonia, with no vibrations, against 6 from thermal desorption off single faces of TiO2 and MgO: 24% off on average (our mark is 25%), and 5 are too large in size; the changes between them are 40% off (mark 50%), and 6 of 6 go the right way. This met our marks. r²SCAN+rVV10's surface energies with water, against 7 measured on powders: 62% off on average (our mark is 25%), and 0 are too large in size; the changes between them are 92% off (mark 50%), and 13 of 17 go the right way. This missed our marks. A search with twice the effort, from another seed, found a lower form, by over 0.02 J/m², in 3 of 34 films with an ending or moved ions that keep their phase. The largest gain was 0.09 J/m², or 8% of their mean surface energy. The records give the forms so found, but a film with no such start may have missed as much."], "members": [{"member": "n = 3", "r²SCAN+rVV10": -1.998, "r²SCAN": -1.872, "PBEsol": -1.72, "LDA": -2.03, "one-shot HSE06": -1.724}, {"member": "n = 6", "r²SCAN+rVV10": -1.719, "r²SCAN": -1.569, "PBEsol": -1.51, "LDA": -1.898, "one-shot HSE06": -1.378}], "agreement": {"margin": 0.03, "all methods": {"on_each_member's_sign": {"agree": 2, "disagree": 0}, "on_each_pair's_order": {"agree": 1, "disagree": 0}}, "r²SCAN against r²SCAN+rVV10": {"on_each_member's_sign": {"agree": 2, "disagree": 0}, "on_each_pair's_order": {"agree": 1, "disagree": 0}, "mean_difference": 0.138, "mean_absolute_difference_as_percent_of_the_mean_size": 7.4, "mean_absolute_difference_in_changes_between_members_as_percent_of_their_mean_size": 8.6}, "PBEsol against r²SCAN+rVV10": {"on_each_member's_sign": {"agree": 2, "disagree": 0}, "on_each_pair's_order": {"agree": 1, "disagree": 0}, "mean_difference": 0.244, "mean_absolute_difference_as_percent_of_the_mean_size": 13.1, "mean_absolute_difference_in_changes_between_members_as_percent_of_their_mean_size": 24.7}, "LDA against r²SCAN+rVV10": {"on_each_member's_sign": {"agree": 2, "disagree": 0}, "on_each_pair's_order": {"agree": 1, "disagree": 0}, "mean_difference": -0.105, "mean_absolute_difference_as_percent_of_the_mean_size": 5.7, "mean_absolute_difference_in_changes_between_members_as_percent_of_their_mean_size": 52.7}, "one-shot HSE06 against r²SCAN+rVV10": {"on_each_member's_sign": {"agree": 2, "disagree": 0}, "on_each_pair's_order": {"agree": 1, "disagree": 0}, "mean_difference": 0.308, "mean_absolute_difference_as_percent_of_the_mean_size": 16.5, "mean_absolute_difference_in_changes_between_members_as_percent_of_their_mean_size": 24.0}}}, {"quantity": "the mean surface stress, in N/m", "methods_and_checks": ["Single points, in VASP unless another code is named, on r²SCAN+rVV10 structures that the learned potential PET-MAD searched, at 0 K with static nuclei. One-shot HSE06 is HSE06's energy and levels on r²SCAN+rVV10's orbitals, without self-consistency. It hasn't been checked against measurements. A search with twice the effort, from another seed, found a lower form, by over 0.02 J/m², in 3 of 34 films with an ending or moved ions that keep their phase. The largest gain was 0.09 J/m², or 8% of their mean surface energy. The records give the forms so found, but a film with no such start may have missed as much."], "members": [{"member": "n = 3", "r²SCAN+rVV10": -0.35}, {"member": "n = 6", "r²SCAN+rVV10": -0.17}]}]}